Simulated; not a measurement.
{"formula": "Sr2NiSb2", "space_group": "C2/m", "property": "band gap", "method": {"name": "HSE06, without phonons or spin–orbit coupling, but for the values that name the coupling", "program": "dft", "known_error": "In our tests HSE06 closed several narrow gaps, of up to 0.3 eV, and an optical one of 0.75 eV. A zero can also be false where the real crystal has a lower symmetry."}, "structure": {"cell": {"a": 12.069, "b": 4.307, "c": 11.783, "beta": 109.97}, "sites": [["Sr", "4i", 0.0839, 0, 0.3975], ["Sr", "4i", 0.3115, 0, 0.8645], ["Ni", "4i", 0.425, 0, 0.1866], ["Sb", "4i", 0.0488, 0, 0.9017], ["Sb", "4i", 0.3448, 0, 0.3531]], "relaxed_in": "r²SCAN+rVV10", "starting_structure": "a calculated one from the Alexandria database"}, "values": {"band_gap_eV": 0.0, "band_gap_with_spin_orbit_eV": 0.0}, "ground_state": {"method": "r²SCAN+rVV10", "program": "dft", "energy_above_hull_meV_per_atom": 76, "band_gap_eV": 0.0, "band_gap_with_spin_orbit_eV": 0.0, "magnetic_order": "none"}, "notes_on_the_results": {"notes": ["When HSE06 is made self-consistent with spin–orbit coupling, there is still no gap."]}, "run_times": {"this_property": ["HSE06 single point with band energies (10 atoms, 54 k-points, bands at 10 k-points): 41 s on 16 vCPUs (AMD EPYC).", "r²SCAN+SOC single point with band energies (10 atoms, 120 k-points, with a search for the band edges over many further k-points): 43 s on 16 vCPUs (AMD EPYC).", "HSE06+SOC single point with band energies (10 atoms, 54 k-points, bands at 4 k-points): 3.6 min on 32 vCPUs (AMD EPYC).", "r²SCAN single point (10 atoms, 36 k-points): 9 s on 4 vCPUs (AMD EPYC).", "r²SCAN single point (10 atoms, 288 k-points): 12 s on 16 vCPUs (AMD EPYC).", "r²SCAN single point with band energies (10 atoms, 180 k-points, bands at 236 k-points): 26 s on 16 vCPUs (AMD EPYC).", "Together these used 2.5 vCPU-hours."]}}